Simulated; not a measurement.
{"film": "amorphous SiBCN with 8% H", "guest": "Zn", "method": "Plane-wave PAW DFT in our DFT code, at Γ, in fixed periodic cells with one added atom of the guest. Many starts were proposed by a learned potential, and r²SCAN found every structure here, with a cutoff of 330 eV, coarse grids and a held total spin. Energies are single points at those structures, with a free spin and the program's search for lower electronic states, in r²SCAN, r²SCAN+rVV10 and PBEsol at 570 eV, and in HSE06 and DD-PBE0 at 510 eV. (The cutoffs are smooth, and the program's warnings quote their upper ends, 10% higher.) Another method may prefer another site, spin or path than r²SCAN's. DD-PBE0 is PBE0 with 1/ε∞ of exact exchange, here 0.27. A full shell with a wide gap was tested for a magnetic state only in r²SCAN. There is no spin–orbit coupling, and no thermal or zero-point term. A cell's highest filled and lowest empty Kohn–Sham levels are given where they lie at the guest, shifted for its images, which can put them outside the gap.", "cells": "The film is modelled by 5 periodic cells, with no surface, which were chosen from 12 for a low energy and a wide gap. Each was built from chosen groups, with no dangling bond, by Wooten, Winer and Weaire's bond switching on our own rough springs, at a chosen 2.3 g/cm³, so its chemistry is assumed, and a deposited film has more defects. The learned potential PET-MAD-S 1.6 then relaxed each, with or without a brief anneal, and kept whichever of 20 or more local disturbances lowered it, and r²SCAN+rVV10 relaxed it to zero stress. This record uses 3 of them. Once relaxed, the first has a threefold Si, a twofold B and two threefold C, and the second a twofold N.", "check_against_measurements": "We found no measured energy of solution or charge level to check these against. Ten ions' bonds in silica, two silicate glasses and As₂Se₃ were a mean of 3.7% from those in X-ray absorption, and mostly too long, which missed our mark of 3%. The measured ions have compensating charges nearby, which these lack, and six are in a glass of another composition.", "known_errors": "Cells scatter by a median 0.14 eV, and in 10 trials another seed's first search moved the stablest energy by a mean of 0.15 eV (each about 6% of a typical one), and at worst by 0.65 eV. In cells four times as large, 9 energies at charge +1 moved by a mean of 0.02 eV (about 1%), 16 at +2 by 0.10 eV (2%), and 10 at higher charges by 0.25 eV (5%), and at worst by 0.53 eV. About a tenth of charged sites have a potential that is centred away from the guest, and can be further off. VASP's r²SCAN, at the same structures, differed from 21 energies of solution by a mean of 0.04 eV (1.5%). A search twice as hard found a site over 0.1 eV lower for 16 of 81 charges, and ended that much higher for 3. Real films have rarer and deeper sites, and other defects, than a few small cells do, and their density may differ.", "film_alone": {"atoms_in_a_cell": {"Si": 28, "B": 24, "N": 54, "C": 8, "H": 10}, "density_g_per_cm3": 2.4, "r²SCAN_permittivity_at_Γ_as_a_median_of_three_cells": {"static": 6.78, "optical": 3.76}, "gap_at_Γ_eV": {"r²SCAN": 2.57, "r²SCAN+rVV10": 2.55, "PBEsol": 2.1, "HSE06": 3.32, "DD-PBE0": 4.23}, "flaws_summed_over_these_cells": {"Si with 3 bonds": 1, "Si with 5 bonds": 1, "B with 2 bonds": 1, "N with 4 bonds": 4, "C with 3 bonds": 2, "N with 2 bonds": 1, "B with 4 bonds": 2}}, "definitions": "An energy of solution is that of moving one atom from its own crystal (hcp Zn, relaxed in each semilocal method on a dense mesh), or from the vacuum, to the lowest site found in a cell. Any electrons go to or from the middle of that method's gap. A real contact sets another Fermi level, and each eV higher adds the charge × 1 eV, so a negative energy needn't mean that the metal dissolves. A charge is the whole cell's, and needn't be the guest's oxidation state. Its images are corrected by Kumagai and Oba's scheme. Charges from 0 to +2 were tried. A learned potential relaxed over 100 starts in a cell, in its voids and its bonds, and at each charge r²SCAN relaxed the lowest few and some others. The guest replaces no atom, so a slow reaction with the film could end lower. A charge has values only if r²SCAN leaves no loose electron, hole or spin in the film in at least half of the cells, though the film's own bonds may take up or give a pair of electrons. A level under 0 or over the gap lies in a band. Two of the film's atoms count as bonded up to 0.33 Å over their covalent radii's sum, unless both are Si, Ge, B or P and they share two or more N, O or C neighbours. A bond is listed as broken or made only if their distance also changes by over 0.5 Å, and a metal's contacts with metals, Si or Ge aren't listed.", "stablest_charge_at_mid-gap": {"r²SCAN": "0", "r²SCAN+rVV10": "0", "PBEsol": "0", "HSE06": "0", "DD-PBE0": "0"}, "its_mean_energy_of_solution_eV": {"from_its_crystal": {"r²SCAN+rVV10": -1.23, "PBEsol": -0.72}, "from_the_free_atom": {"r²SCAN": -2.65, "r²SCAN+rVV10": -2.91, "PBEsol": -2.31, "HSE06": -2.28, "DD-PBE0": -2.32}}, "mean_charge_levels_over_the_valence_edge_eV": {"r²SCAN": {"+2/0": 0.12}, "r²SCAN+rVV10": {"+2/0": 0.14}, "PBEsol": {"+2/0": 0.25}, "HSE06": {"+2/0": 0.74}, "DD-PBE0": {"+2/0": 1.2}}, "methods_agree_on": {"the_stablest_charge": true, "the_sign_from_its_crystal": true, "the_sign_from_the_free_atom": true}, "by_charge": {"0": {"mean_from_its_crystal_eV": {"r²SCAN+rVV10": -1.23, "PBEsol": -0.72}, "mean_from_the_free_atom_eV": {"r²SCAN": -2.65, "r²SCAN+rVV10": -2.91, "PBEsol": -2.31, "HSE06": -2.28, "DD-PBE0": -2.32}, "r²SCAN_lowest_sites": {"cell 1": {"film's_bonds_changed": {"broken": {"Si–N": 5, "Si–C": 2, "B–C": 1, "N–H": 1}, "made": {"Si–N": 5, "Si–C": 1, "Si–H": 1, "B–N": 1}}, "neighbours_Å": "C 2.13, N 2.14, N 2.17, C 2.36, Si 2.57", "guest's_Bader_charge_e": 0.99, "cell's_moment_μB": 0, "atoms_within_3.6_Å_of_the_guest_xyz": "C 1.02 0.37 1.83; N -0.77 1.52 -1.30; N -1.00 -1.50 1.21; C 0.27 -1.17 -2.03; H 0.07 2.56 -0.25; Si 1.89 -0.45 -1.69; H 2.43 -0.88 -0.39; B -0.26 -2.59 0.69; B -2.06 1.06 -1.44; N 1.87 1.31 -1.68; Si -2.53 -0.79 1.14; N -2.01 0.67 1.96; Si -0.53 0.61 2.86; Si 0.85 -1.34 2.53; B 2.50 0.89 1.59; Si 0.42 1.92 -2.43; N 0.96 -2.66 1.45; B 0.01 -2.72 -1.91; N -3.05 1.42 -0.42; N 0.44 3.35 0.30; N -2.36 0.06 -2.64; Si -0.74 -0.37 -3.44; C -3.02 -1.83 -0.42; Si -2.64 2.04 1.26; N 2.64 2.21 0.93; B 1.44 3.04 1.26"}, "cell 2": {"from_its_crystal_eV": -1.64, "film's_bonds_changed": {"broken": {"Si–N": 3, "B–N": 1, "N–H": 1}, "made": {"Si–N": 2, "Si–B": 1, "B–N": 1, "N–H": 1}}, "neighbours_Å": "N 1.91, N 1.95, N 2.53", "guest's_Bader_charge_e": 1.18, "cell's_moment_μB": 0, "atoms_within_3.6_Å_of_the_guest_xyz": "N 0.20 -1.53 1.13; N -1.06 1.49 -0.68; N 1.98 -0.57 -1.47; N 1.65 1.94 -0.03; H 0.79 2.41 -0.33; B 1.13 -2.54 0.71; H 1.56 -0.69 -2.39; Si 2.62 1.07 -1.23; Si -2.35 1.97 0.37; Si -0.86 -2.09 2.36; N -2.20 1.49 1.99; B -1.19 1.03 2.93; B 2.16 2.34 1.23; Si -1.45 2.20 -2.20; N 2.61 -2.24 0.66"}, "cell 3": {"from_its_crystal_eV": -0.03, "film's_bonds_changed": {"broken": {"Si–N": 1, "N–H": 1}, "made": {"Si–H": 1}}, "neighbours_Å": "N 1.87, N 1.93", "guest's_Bader_charge_e": 1.16, "cell's_moment_μB": 0, "atoms_within_3.6_Å_of_the_guest_xyz": "N 1.55 1.03 -0.10; N -1.32 -0.19 1.39; H -0.99 -1.04 1.84; B -2.67 -0.70 0.60; N -2.39 -1.25 -0.92; Si 1.41 2.39 0.93; Si -0.91 1.19 2.55; H -1.84 2.33 0.07; N -0.22 2.46 1.66; N 2.54 -1.59 -0.20; Si 3.00 0.20 -0.40; B -1.80 -2.49 -1.30; N -1.01 -3.20 -0.29; N 0.46 0.55 3.46; B 2.27 -2.62 0.88"}}}, "+2": {"mean_from_its_crystal_eV": {"r²SCAN": 1.15, "r²SCAN+rVV10": 1.05, "PBEsol": 0.88}, "mean_from_the_free_atom_eV": {"r²SCAN": -0.32, "r²SCAN+rVV10": -0.64, "PBEsol": -0.7, "HSE06": -0.43, "DD-PBE0": -0.49}, "r²SCAN_lowest_sites": {"cell 1": {"from_its_crystal_eV": 0.76, "charge_correction_in_that_eV": 0.63, "film's_bonds_changed": {"broken": {"Si–N": 1, "Si–C": 1, "B–C": 1}, "made": {"Si–C": 2, "Si–N": 1, "B–N": 1}}, "neighbours_Å": "N 1.88, C 1.96, N 2.19, Si 2.87", "guest's_Bader_charge_e": 0.98, "cell's_moment_μB": 0, "atoms_within_3.6_Å_of_the_guest_xyz": "N 0.32 -1.04 -1.53; C -1.62 0.59 0.93; N 1.05 -1.48 1.24; B -2.12 -0.91 0.93; Si -0.77 -2.32 -1.17; N -2.09 -1.68 -0.35; Si 1.84 1.98 0.97; B 1.52 -0.67 2.34; B 0.03 -2.53 1.42; B 1.54 -1.64 -1.89; Si -2.60 1.43 -0.62; N 2.31 0.51 1.93; B 2.10 -2.26 0.49; N 2.14 2.24 -0.71; N 0.36 2.93 1.23; N -0.23 -3.31 0.24; N 2.44 -2.28 -0.92"}, "cell 2": {"from_its_crystal_eV": 1.54, "charge_correction_in_that_eV": 0.94, "film's_bonds_changed": {"broken": {"B–N": 1}, "made": {"B–N": 2}}, "neighbours_Å": "N 2.03, N 2.14, N 2.15, N 2.18", "guest's_Bader_charge_e": 1.21, "cell's_moment_μB": 0}, "cell 3": {"from_its_crystal_eV": 1.15, "charge_correction_in_that_eV": 0.97, "film's_bonds_changed": "none", "neighbours_Å": "N 1.96, N 2.02, N 2.07, N 2.24", "guest's_Bader_charge_e": 1.19, "cell's_moment_μB": 0, "atoms_within_3.6_Å_of_the_guest_xyz": "N -0.27 1.93 -0.22; N 0.07 -1.85 0.80; N -0.04 -1.13 -1.73; N -2.21 0.34 0.00; B -1.64 1.45 -0.96; H 0.39 2.18 -0.96; B -2.18 0.47 1.49; Si -0.60 -2.51 -0.75; B 1.46 -2.41 0.61; N -1.41 0.80 -2.43; B -0.81 -0.43 -2.79; B 1.28 -1.77 -2.00; C 2.27 -1.77 -0.74; N -1.96 -0.73 2.30; Si -1.01 -2.17 2.13; H 1.29 1.82 2.54; Si 0.12 3.23 1.01; B 3.31 -0.53 -0.61"}}}}, "charges_with_no_value": {"+1": "In r²SCAN a hole lies in the film, or in a new bond between its anions, in most or all of the cells."}, "doubts": ["Some of these results are doubtful; see the notes after them."], "notes_on_the_results": {"doubts": ["No lower charge than the stablest was tried.", "At charge 0 in cell 1, the guest binds to or undoes a flaw of the cell's own (C with 3 bonds, N with 4 bonds, Si with 3 bonds, Si with 5 bonds), which may hold some of the charge, and may be rarer in a real film.", "At charge 0 in cell 1, a site that was lower only by the film's own settling was passed over.", "At charge 0 in cell 1, the film ends 1.08 eV lower in r²SCAN once the guest is taken out again, and that gain isn't counted.", "At charge 0 in cell 3, the guest binds to or undoes a flaw of the cell's own (N with 4 bonds), which may hold some of the charge, and may be rarer in a real film.", "At charge +2 in cell 1, the guest binds to or undoes a flaw of the cell's own (C with 3 bonds, N with 4 bonds, Si with 3 bonds, Si with 5 bonds), which may hold some of the charge, and may be rarer in a real film.", "At charge +2 in cell 1, a site that was lower only by the film's own settling was passed over.", "At charge +2 in cell 2, the guest binds to or undoes a flaw of the cell's own (N with 2 bonds), which may hold some of the charge, and may be rarer in a real film.", "At charge +2 in cell 2, the film ends 1.26 eV lower in r²SCAN once the guest is taken out again, and that gain isn't counted."]}, "run_times": ["the guest's starting places, by geometry alone, 3 runs: 11 s each on 4 vCPUs (AMD EPYC).", "relaxations with a learned potential, and not DFT, 18 runs (125 atoms): 5 to 27 s each on one shared H100.", "relaxations at each charge, in r²SCAN at the searches' cutoff, in our DFT code, 3 runs (125 atoms): 509 to 5,372 s each on 8 vCPUs (AMD EPYC, Intel Xeon).", "single points in r²SCAN, then r²SCAN+rVV10, then PBEsol, with the search for lower states, in our DFT code, 9 runs (124 to 125 atoms): 41 to 217 s each on 8 vCPUs (AMD EPYC, AMD EPYC 9755, Intel Xeon).", "single points in HSE06, then DD-PBE0, with the search for lower states, in our DFT code, 3 runs (124 atoms): 13 to 15 s each on one H200.", "relaxations at each charge, in r²SCAN at the searches' cutoff, in our DFT code, 4 runs (125 atoms): 28 to 118 s each on 4 vCPUs (AMD EPYC, AMD EPYC 9755, Intel Xeon).", "relaxations of the film with the guest taken out, in r²SCAN at the searches' cutoff, in our DFT code, 6 runs (124 atoms): 128 to 592 s each on 4 vCPUs (AMD EPYC, Intel Xeon).", "single points in r²SCAN, with the search for lower states, in our DFT code, 6 runs (124 atoms): 55 to 234 s each on 8 vCPUs (AMD EPYC 9755, Intel Xeon).", "single points in HSE06, then DD-PBE0, with the search for lower states, in our DFT code, 6 runs (125 atoms): 14 to 27 s each on one H100.", "the free atom in r²SCAN, in our DFT code (1 atoms): 19 s on 8 vCPUs (AMD EPYC).", "the free atom in r²SCAN+rVV10, in our DFT code (1 atoms): 18 s on 8 vCPUs (AMD EPYC).", "the free atom in PBEsol, in our DFT code (1 atoms): 8 s on 8 vCPUs (AMD EPYC).", "the free atom in HSE06, in our DFT code (1 atoms): 29 s on 8 vCPUs (AMD EPYC).", "the free atom in DD-PBE0, in our DFT code (1 atoms): 71 s on 8 vCPUs (AMD EPYC).", "the guest's own crystal, relaxed in r²SCAN, in our DFT code (2 atoms): 11 s on 8 vCPUs (AMD EPYC).", "the guest's own crystal, relaxed in r²SCAN+rVV10, in our DFT code (2 atoms): 12 s on 8 vCPUs (AMD EPYC).", "the guest's own crystal, relaxed in PBEsol, in our DFT code (2 atoms): 8 s on 8 vCPUs (AMD EPYC)."]}